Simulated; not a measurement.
{"formula": "SmNiO3", "space_group": "Pnma", "property": "surface energy and work function", "of": {"face": "(0 1 0)", "terminations": ["O, with Ni at 0.32 Å beneath it as cut", "SmO, with O at 1.56 Å beneath it as cut"]}, "method": {"name": "r²SCAN on a slab", "program": "our DFT code", "known_error": "In our r²SCAN tests on four faces of Fe and Ni, work functions were 0.25 to 1.0 eV too low, and Fe's mean surface energy matched measurement; other magnets' are untested."}, "notes": ["The slab was started in the crystal's magnetic order, and no other was tried at the face.", "The surface stress is rough: in our test on one face of a metal, it went from 0.8 to 1.9 N/m with the mesh and the thickness.", "The moments are sizes, for each element's outermost atoms, however deep those lie. Each is within a sphere whose radius is about 0.4 of its atom's shortest bond, so a change in that bond at the face changes the value by that alone.", "The cut breaks 20.9 Sm–O (2.35 to 2.63 Å) and 7.0 Ni–O (1.93 Å) bonds per nm², for the two new faces together.", "The slab's two sides differ, so its energy and stress are their means, and any pair of numbers is in the order of the terminations.", "The slab's atoms weren't shaken in DFT, so any distortion that orders the orbitals at the face may have been missed. In our tests with a U on six faces whose ions have a choice of orbitals, shaking lowered two surface energies, by 12 and 23%.", "The slab is bare and stoichiometric. A learned potential (PET-OMat) chose its cut and starting positions, from which r²SCAN relaxed it, with its middle held. A reconstruction may have been missed, and no other thickness was tried.", "The remaining notes are on the crystal's structure and ground state.", "Sm is calculated as trivalent, with its 4f electrons held in the core, so their moment and levels are left out. Its PAW file is pslibrary's, regenerated with an added f projector that was set by agreement with VASP.", "Without a U, r²SCAN can turn an insulating oxide or halide with moments into a metal.", "r²SCAN can give a metal moments that are too large, or that the real one lacks, and can choose the wrong order."], "caution": "Some of these results are doubtful; see the notes after them.", "structure": {"cell": {"a": 5.437, "b": 7.532, "c": 5.291}, "sites": [["Sm", "4c", 0.056, 0.25, 0.4872], ["Ni", "4a", 0, 0, 0], ["O", "4c", 0.4844, 0.25, 0.5809], ["O", "8d", 0.2073, 0.5429, 0.7074]], "relaxed_in": "r²SCAN", "starting_structure": "a measured one from the Crystallography Open Database", "slab": {"atoms": 40, "thickness_A": 15.1, "surface_cell": {"a": 5.29, "b": 5.44, "gamma": 90.0}}}, "values": {"mean_surface_energy_J_per_m2": 1.87, "work_function_eV": [6.57, 3.0], "mean_tensile_surface_stress_averaged_over_directions_N_per_m": 2.2, "outer_atoms_move_out_from_slab_middle_A": [{"O": -0.2}, {"Sm": -0.19, "O": 0.23}], "moment_within_spheres_of_topmost_atoms_μB": [{"Ni": 0.91}, {"Ni": 1.25}], "their_moment_within_spheres_in_the_crystal_μB": [{"Ni": 0.96}, {"Ni": 0.96}]}, "ground_state": {"method": "r²SCAN", "program": "our DFT code", "energy_above_hull_meV_per_atom": 0, "magnetic_order_without_4f_moments": "ferromagnetic"}, "notes_on_the_results": {"notes": ["In r²SCAN+U (U = 2.4 eV on Ni) the crystal is a metal. Here it's relaxed and cut without the U, which our slabs keep only for closed shells, or for magnets with a clear gap. The slab's d or f electrons may still have settled in other orbitals than the crystal's, which isn't checked directly.", "Another cut of this face gives 1.86 J/m², as the mean of its two sides.", "The remaining notes are on the crystal's structure and ground state.", "Learned potentials relaxed some other structures of this formula and put them higher, and DFT didn't calculate them, so one may still be lower."]}, "run_times": {"this_property": ["The learned potential PET-OMat, first guess at the structure, which DFT may not use (20 atoms): 10 s on 4 vCPUs (AMD EPYC).", "The learned potential PET-OMat, screening and relaxations of candidate slabs, 4 runs: from 64 s (at most 96 atoms, 1 face) to 5.8 min (at most 96 atoms, 11 faces) on 16 vCPUs (AMD EPYC), summing to 11 min.", "Our DFT code, r²SCAN relaxation in a fixed cell (80 atoms, 20 k-points, spin-polarised, cell with vacuum, 12 steps): 20 s on one H100 GPU.", "Our DFT code, r²SCAN relaxation in a fixed cell, 4 runs (spin-polarised, cell with vacuum): from 58 s (40 atoms, 35 k-points, 6 steps) to 4.6 min (80 atoms, 20 k-points, 5 steps) on 16 vCPUs, summing to 11 min.", "Our DFT code, r²SCAN single point, 9 runs (spin-polarised): from 24 s (20 atoms, 990 k-points) to 10 min (80 atoms, 60 k-points, cell with vacuum) on 16 vCPUs, summing to 33 min.", "Together these used 14 vCPU-hours and 20 s of an H100.", "These runs were for 5 cuts of its faces together."]}}